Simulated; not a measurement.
{"formula": "ErAgGe", "space_group": "P-62m", "property": "optical response and colour of a metal", "method": {"name": "r²SCAN", "program": "our DFT code", "known_error": "In our tests on 21 metals, its reflectance near 633 nm missed the measured one by 4 percentage points in the median, but by 19 to 28 in copper, TiN and AuAl₂, and in an earlier test by 38 in VN."}, "notes": ["The spectrum is that of independent particles, without local fields or spin–orbit coupling. The free electrons' damping isn't calculated, but taken as 0.1 eV. The transitions between bands are smeared by 0.1 eV, and their lifetimes, which would smooth peaks and dips, are left out.", "A reflectance is a flat surface's at normal incidence, and the colour is that of its mirror reflection in daylight. They and ε are means over polarisations. The film is free-standing and has that mean ε, and the sunlight is AM1.5G. The sphere is far smaller than the wavelength, and a value for a range is a mean over photon energy. The dip is the lowest clear local minimum from 390 to 750 nm, and its place is only rough.", "r²SCAN puts the filled d bands of Ag too high, so any transitions from them begin too low, in a true metal by some tenths of an eV. The 4f electrons of Er are held in the core, so every transition from or to them is missing.", "The remaining notes are on the crystal's structure and ground state.", "Er is calculated as trivalent, with its 4f electrons held in the core, so their moment and levels are left out. Its PAW file is pslibrary's, regenerated with an added f projector that was set by agreement with VASP."], "caution": "Some of these results are doubtful; see the notes after them.", "values": {"unscreened_plasma_energy_of_free_electrons_eV": null, "polarisation_of_plasmon_and_onset": "none, as they are those of the mean ε", "lowest_plasmon_eV": null, "interband_onset_eV": null, "reflectance_percent": {"450 nm": 46, "550 nm": 46, "633 nm": 48, "650 nm": 48}, "permittivity_at_633_nm": {"ε1": 8.0, "ε2": 19}, "dip_in_reflectance": {"wavelength_nm": 450, "reflectance_percent": 46}, "interband_ε2": {"0.5 eV": 15, "0.75 eV": 12, "1 eV": 19, "1.25 eV": 24, "1.5 eV": 23, "2 eV": 18, "3 eV": 22, "5 eV": 7.4}, "colour_CIELAB": {"L*": 74, "a*": 0, "b*": -1, "C*": 1}, "sunlight_absorbed_by_an_opaque_piece_percent": 51, "daylight_through_a_10_nm_film_percent": 24, "width_of_hyperbolic_range_eV": 0.0, "absorption_of_a_small_sphere_in_water_um2_per_um3": {"400 to 700 nm": 11, "700 to 1350 nm": 3.7}, "mean_interband_ε2_from_800_to_2500_nm": 18}, "structure": {"cell": {"a": 7.077, "c": 4.163}, "sites": [["Er", "3f", 0.4156, 0, 0], ["Ag", "3g", 0.7481, 0, 0.5], ["Ge", "1a", 0, 0, 0], ["Ge", "2d", "1/3", "2/3", 0.5]], "relaxed_in": "r²SCAN", "starting_structure": "a measured one from the Crystallography Open Database"}, "ground_state": {"method": "r²SCAN", "program": "our DFT code", "energy_above_hull_meV_per_atom": 0, "magnetic_order_without_4f_moments": "none"}, "notes_on_the_results": {"notes": ["In this method it is a semimetal, whose few free carriers depend on how the Fermi level is smeared. Their plasma energy comes out about 1.4 eV (0.9 across c and 2.0 along c), which is too rough to count as a value, and the plasmon gets none either.", "Up to 8 eV, the mean ε₂ of the transitions between bands has local peaks of 24 at 1.3 eV and 22 at 3.0 eV. It is already over 1 at 0.3 eV, the lowest energy that is looked at, so no onset is given.", "At 633 nm, depending on the polarisation, it reflects 49% across c and 44% along c, a contrast of 5 points.", "The absorption of a small sphere of it in water has no strong, clear peak between 0.5 and 5 eV, but rises to 72 μm² per μm³ by 5 eV. The sphere's plasmon needs ε₁ near −3.5 and a small ε₂.", "From 3.09 eV to 3.83 eV, ε₁ is negative for one polarisation and positive for another, and that is the widest of several such stretches. But to count as hyperbolic it has to be larger in size than ε₂ in both, and no such range is 0.05 eV wide. Within that stretch it comes nearest at 3.64 eV, where ε is −2.8 + 10i across c and 1.9 + 13i along c.", "The remaining notes are on the crystal's structure and ground state.", "Learned potentials relaxed some other structures of this formula and put them higher, and DFT didn't calculate them, so one may still be lower."]}, "run_times": {"this_property": ["Our DFT code, r²SCAN single point with independent-particle optics (9 atoms, 396 k-points, 68 empty bands): 34 min on 4 vCPUs (AMD EPYC)."]}}